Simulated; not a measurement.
{"formula": "Cu2CdSiSe4", "space_group": "Pmn2_1", "property": "point defect", "of": {"defect": "F on Se's site", "site": ["Se", "4b", 0.2277, 0.1572, 0.635]}, "method": {"name": "r²SCAN supercell at one k-point, searched from several starting structures in PBEsol, corrected for its size, and set against HSE06's band edges", "program": "VASP 6.6.1, with our DFT code for the band edges and the permittivity, and pydefect 0.10.1 for the correction", "known_error": "Twenty donors' levels were 0.15 eV from measured ones on average, but the seven deeper than 0.1 eV were 0.4 off and the worst 1.4; formation energies were 0.5 eV off for Schottky and Frenkel pairs, nearly all in halides, and a like calculation of neutral oxygen vacancies was 0.8 eV off."}, "notes": ["F₂ is taken as no richer than at 1000 K and 1 bar, and all else is at 0 K.", "The remaining notes are on the crystal's structure and ground state.", "r²SCAN puts Cu's and Ag's filled d levels too high, so such a compound's gap is typically 0.6 to 1.1 eV too narrow, and can close."], "caution": "Some of these results are doubtful; see the notes after them.", "structure": {"cell": {"a": 8.016, "b": 6.809, "c": 6.569}, "sites": [["Cu", "4b", 0.2521, 0.1755, 0], ["Cd", "2a", 0, 0.6514, 0.0052], ["Si", "2a", 0, 0.3218, 0.5073], ["Se", "2a", 0, 0.2924, 0.1576], ["Se", "2a", 0, 0.6474, 0.6003], ["Se", "4b", 0.2277, 0.1572, 0.635]], "relaxed_in": "r²SCAN", "starting_structure": "a calculated one from the Materials Project"}, "values": {"host_band_gap_eV": 1.57, "stable_charges": [1, -1], "further_charges_may_be_stable": true, "transition_levels": [{"charges": "+1/-1", "above_valence_band_eV": 1.54, "below_conduction_band_eV": 0.03}], "formation_energy_with_fermi_level_at_valence_band_top_eV": {"+1": 0.75, "-1": 3.84}, "formation_energy_with_fermi_level_in_mid_gap_eV": 1.54, "growth_for_these_energies": {"favours_the_defect": "most", "chemical_potentials_from_elements_at_0_K_eV": {"F": -4.12, "Se": -0.62}, "in_equilibrium_with": ["elemental Cu", "solid Cu₄Si from our own calculations", "solid CdSe from the Materials Project", "solid SiF₄ from the Materials Project"]}}, "ground_state": {"method": "r²SCAN", "program": "our DFT code", "energy_above_hull_meV_per_atom": 0, "magnetic_order": "none"}, "notes_on_the_results": {"notes": ["Charges from +1 to −1 were calculated, in a supercell of 48 atoms whose images lie 9.5 Å apart. There, at one mean-value k-point, away from Γ, VASP relaxed eleven defect structures with PBEsol, and then, with r²SCAN, the best at each charge that the defect held. A relaxation stops, often at its first step in the second functional, once it is predicted to gain under 4 meV more in the first or 8 meV in the second, and that gain is counted. One that runs out of steps may have up to 50 meV left. The size correction (after Kumagai and Oba) uses a static permittivity of 10.0 to 11.0 by axis. Of three sites it is on the one that is lowest at a charge of +1, by 0.18 and 0.24 eV in PBEsol. Its other charges were started only there, and on another site its levels may differ.", "Aligned by the mean electrostatic potential, HSE06's valence-band top lies 0.62 eV below r²SCAN's, and its conduction-band bottom 0.15 eV above r²SCAN's, whose gap is 0.80 eV with the supercell's settings. Unless it is said below, a deep level stays put while those edges move, so its depth changes by that edge's shift.", "The level (+1/−1) takes more than one electron at once, but there the charge 0 lies 0.01 eV higher by a hydrogen-like estimate, so near that a negative U isn't shown.", "At a charge of +1, it has 1 Si at 1.61 Å, where Se had 1 Si at 2.30 Å, 2 Cu at 2.41 to 2.44 Å and 1 Cd at 2.68 Å, and lies 0.8 Å off the site. At a charge of −1, it has 2 Cu at 2.11 to 2.20 Å and 1 Cd at 2.27 Å, where Se had 1 Si at 2.30 Å, 2 Cu at 2.41 to 2.44 Å and 1 Cd at 2.68 Å, and lies 1.0 Å off the site, and one Cd atom has moved 1.1 Å towards the defect's site.", "The level (+1/−1) lies so near the conduction-band bottom that the charge −1 may not be stable. Only the nearest neighbours are listed, so longer bonds may be left out."]}, "run_times": {"this_property": ["Our DFT code, r²SCAN single point (16 atoms, 36 k-points): 22 s on 4 vCPUs (AMD EPYC).", "Our DFT code, HSE06 single point with band energies (16 atoms, 54 k-points, bands at 1 k-point): 3.5 min on 16 vCPUs (AMD EPYC).", "Our DFT code, r²SCAN single point with band energies (16 atoms, 54 k-points, bands at 4 k-points): 33 s on 4 vCPUs (AMD EPYC).", "Our DFT code, r²SCAN DFPT Γ-point phonons, permittivity and Born charges with their ground state (16 atoms, 120 k-points, further k-points of its own for the field's response): 5.0 min on 16 vCPUs (AMD EPYC).", "pydefect, finite-size charge corrections, 10 runs: 2 s each on 4 vCPUs (AMD EPYC), summing to 20 s.", "Its runs, timed or not, include those on the perfect crystal, and any on an element, but not those behind its hull of competing phases."]}}